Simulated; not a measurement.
{"formula": "Gd3(BO3)2F3", "space_group": "C2/c", "property": "electronic permittivity and Born charges", "method": {"name": "HSE06 perturbation theory, with the ions held, on the structure from r²SCAN, in its magnetic order and averaged over that order's domains", "program": "dft", "known_error": "In our tests of HSE06 on 15 magnetic insulators, beside four in which it gave no value or didn't finish, the electronic permittivity was typically 6% from the measured one, and no crystal's mean error was much over 10%, except in two compounds of Eu, whose values were 20 and 51% too high."}, "notes": ["The indices and the reflectance, at normal incidence, hold well below the gap and above the vibrations, and the polarisability is by Clausius and Mossotti's relation. A single permittivity is a mean over directions, and the single index and the reflectance follow from the mean electronic permittivity. The principal indices are listed lowest first, and the birefringence is their spread.", "Tensors have x along a and y in the plane of a and b, and a Born tensor is that of the atom at its site's listed position, with a row for each direction of the field. An element's sites are numbered in the structure's order.", "The structure's stability wasn't tested in HSE06.", "The remaining notes are on the crystal's structure and ground state.", "The gap in r²SCAN is typically 20 to 30% too narrow, by our tests.", "r²SCAN can choose the wrong magnetic order, or give one to a crystal that really has none."], "caution": "The crystal's structure or ground state is in some doubt; see the notes after the results.", "structure": {"cell": {"a": 12.733, "b": 6.203, "c": 8.271, "beta": 97.33}, "sites": [["Gd", "4e", 0, 0.0998, 0.25], ["Gd", "8f", 0.1771, 0.3944, 0.6785], ["B", "8f", 0.1801, 0.0926, 0.0219], ["O", "8f", 0.1496, 0.2295, 0.1373], ["O", "8f", 0.1482, 0.1055, 0.8573], ["O", "8f", 0.24, 0.4454, 0.4257], ["F", "4e", 0, 0.4792, 0.25], ["F", "8f", 0.052, 0.1783, 0.5388]], "relaxed_in": "r²SCAN", "starting_structure": "a calculated one from the Materials Project"}, "values": {"electronic_permittivity": 3.12, "refractive_index": 1.77, "principal_refractive_indices": [1.742, 1.765, 1.793], "birefringence": 0.051, "reflectance_below_the_gap": 0.077, "electronic_polarisability_Å3_per_formula_unit": 16.0, "electronic_permittivity_tensor": [[3.04, 0, -0.02], [0, 3.11, 0], [-0.02, 0, 3.21]], "born_charges_e": [{"site": "Gd1", "mean": 3.93, "tensor": [[4.62, 0, -0.02], [0, 3.38, 0], [-0.04, 0, 3.81]]}, {"site": "Gd2", "mean": 3.87, "tensor": [[3.43, 0.26, -0.02], [0.23, 4.26, -0.03], [-0.02, -0.02, 3.92]]}, {"site": "B", "mean": 2.21, "tensor": [[1.66, -0.6, 0.05], [-0.69, 1.94, 0.23], [0.08, 0.25, 3.04]]}, {"site": "O1", "mean": -2.01, "tensor": [[-1.95, -0.01, 0.37], [0.09, -2.19, -0.4], [0.38, -0.47, -1.89]]}, {"site": "O2", "mean": -2.01, "tensor": [[-1.76, -0.29, -0.21], [-0.2, -1.66, 0.18], [-0.28, 0.15, -2.61]]}, {"site": "O3", "mean": -1.97, "tensor": [[-1.52, -0.37, -0.02], [-0.33, -1.97, 0.02], [0.01, 0.01, -2.4]]}, {"site": "F1", "mean": -1.33, "tensor": [[-1.69, 0, 0.2], [0, -1.54, 0], [0.18, 0, -0.77]]}, {"site": "F2", "mean": -1.39, "tensor": [[-1.33, -0.26, -0.26], [-0.22, -1.29, -0.19], [-0.24, -0.21, -1.56]]}]}, "ground_state": {"method": "r²SCAN", "program": "dft", "energy_above_hull_meV_per_atom": 16, "magnetic_order": "ferrimagnetic", "kind_of_order_is_decided_in_this_method": false}, "notes_on_the_results": {"notes": ["The remaining notes are on the crystal's structure and ground state.", "The magnetic order is undecided, since the lowest states are too close to rank with confidence."]}, "run_times": {"this_property": ["HSE06 single point (28 atoms, 9 k-points, spin-polarised): 25 s on 16 vCPUs (AMD EPYC).", "HSE06 DFPT permittivity and Born charges with their ground state (28 atoms, 9 k-points, further k-points of its own for the field's response, spin-polarised): 8.3 min on 16 vCPUs (AMD EPYC).", "Together these used 2.3 vCPU-hours."]}}